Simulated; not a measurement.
{"formula": "CsTi3Bi5", "space_group": "P6/mmm", "property": "magnetic order and moments", "units": {"net spin moment": "μB per formula unit"}, "notes": ["A ground state's magnetic order is among collinear orders.", "A ground state's net spin moment is of the spins alone.", "A hybrid's magnetic order is among a few collinear orders from r²SCAN's search.", "The starting structure is a calculated one from the Open Quantum Materials Database, with 9 atoms in the primitive cell.", "Each ground state has the lowest of a few collinear magnetic orders, which needn't be the real crystal's.", "A method without structure_from relaxed the crystal itself. Its time sums all of its runs on this crystal, with any search of magnetic orders. A method with structure_from starts from that ground state, whose runs its time leaves out, and so does one with relaxed_again_from, which then relaxes the crystal by its own method. Runs on elements and free atoms, which many crystals share, are mostly left out too. Machines differ, so like runs' times can differ severalfold. K-points are counted before symmetry."], "calculated": {"the local density approximation": [{"method": "LDA", "program": "our DFT code", "values": {"magnetic order": "none", "net spin moment": 0.0}, "vCPU_hours": 0.37, "longest_run": "Our DFT code, LDA relaxation (9 atoms, 196 k-points, 6 steps): 39 s on 4 vCPUs (Intel Xeon)"}], "GGAs": [{"method": "AM05", "program": "VASP 6.6.1", "values": {"magnetic order": "none", "net spin moment": 0.0}}, {"method": "BLYP", "program": "our DFT code", "values": {"magnetic order": "none", "net spin moment": 0.0}, "vCPU_hours": 0.65, "longest_run": "Our DFT code, BLYP relaxation (9 atoms, 196 k-points, 6 steps): 52 s on 4 vCPUs (Intel Xeon)"}, {"method": "PBE", "program": "our DFT code", "values": {"magnetic order": "none", "net spin moment": 0.0}, "vCPU_hours": 0.5, "longest_run": "Our DFT code, PBE single point (18 atoms, 72 k-points, spin-polarised, light settings): 82 s on 4 vCPUs (Intel Xeon)"}, {"method": "PBEsol", "program": "our DFT code", "values": {"magnetic order": "none", "net spin moment": 0.0}, "vCPU_hours": 0.52, "longest_run": "Our DFT code, PBEsol single point (18 atoms, 72 k-points, spin-polarised, light settings): 88 s on 4 vCPUs (Intel Xeon)"}, {"method": "revPBE", "program": "our DFT code", "values": {"magnetic order": "none", "net spin moment": 0.0}, "vCPU_hours": 0.82, "longest_run": "Our DFT code, revPBE single point (18 atoms, 72 k-points, spin-polarised, light settings): 74 s on 16 vCPUs (Intel Xeon)"}, {"method": "RPBE", "program": "our DFT code", "values": {"magnetic order": "none", "net spin moment": 0.0}, "vCPU_hours": 0.58, "longest_run": "Our DFT code, RPBE relaxation (9 atoms, 196 k-points, 6 steps): 49 s on 4 vCPUs (Intel Xeon)"}], "GGAs with dispersion forces": [{"method": "BEEF-vdW", "program": "VASP 6.6.1", "values": {"magnetic order": "none", "net spin moment": 0.0}}, {"method": "optB86b-vdW", "program": "VASP 6.6.1", "values": {"magnetic order": "none", "net spin moment": 0.0}}, {"method": "optB88-vdW", "program": "VASP 6.6.1", "values": {"magnetic order": "none", "net spin moment": 0.0}}, {"method": "PBE+D3", "program": "our DFT code", "values": {"magnetic order": "none", "net spin moment": 0.0}, "vCPU_hours": 0.39, "longest_run": "Our DFT code, PBE+D3 relaxation (9 atoms, 196 k-points, 6 steps): 44 s on 4 vCPUs (Intel Xeon)"}, {"method": "rev-vdW-DF2", "program": "VASP 6.6.1", "values": {"magnetic order": "none", "net spin moment": 0.0}}, {"method": "revPBE+D3", "program": "our DFT code", "values": {"magnetic order": "none", "net spin moment": 0.0}, "vCPU_hours": 0.45, "longest_run": "Our DFT code, revPBE+D3 single point (18 atoms, 72 k-points, spin-polarised, light settings): 58 s on 4 vCPUs (Intel Xeon)"}, {"method": "rVV10", "program": "VASP 6.6.1", "values": {"magnetic order": "none", "net spin moment": 0.0}}, {"method": "vdW-DF-cx", "program": "VASP 6.6.1", "values": {"magnetic order": "none", "net spin moment": 0.0}}, {"method": "vdW-DF2", "program": "VASP 6.6.1", "values": {"magnetic order": "none", "net spin moment": 0.0}}, {"method": "vdW-DF3-opt2", "program": "VASP 6.6.1", "values": {"magnetic order": "none", "net spin moment": 0.0}}], "meta-GGAs": [{"method": "LAK", "program": "VASP 6.6.1", "values": {"magnetic order": "none", "net spin moment": 0.0}}, {"method": "MS2", "program": "VASP 6.6.1", "values": {"magnetic order": "none", "net spin moment": 0.0}}, {"method": "revTPSS", "program": "VASP 6.6.1", "values": {"magnetic order": "none", "net spin moment": 0.0}}, {"method": "r²SCAN", "program": "our DFT code", "values": {"magnetic order": "none", "net spin moment": 0.0}, "vCPU_hours": 0.42, "longest_run": "Our DFT code, r²SCAN single point (18 atoms, 72 k-points, spin-polarised, light settings): 24 s on 4 vCPUs (AMD EPYC)"}, {"method": "r²SCAN", "program": "VASP 6.6.1", "values": {"magnetic order": "none", "net spin moment": 0.0}}, {"method": "r²SCAN+D3", "program": "our DFT code", "values": {"magnetic order": "none", "net spin moment": 0.0}, "vCPU_hours": 0.59, "longest_run": "Our DFT code, r²SCAN+D3 single point (18 atoms, 72 k-points, spin-polarised, light settings): 55 s on 4 vCPUs (Intel Xeon)"}, {"method": "r²SCAN+D4", "program": "our DFT code", "values": {"magnetic order": "none", "net spin moment": 0.0}, "vCPU_hours": 0.59, "longest_run": "Our DFT code, r²SCAN+D4 single point (9 atoms, 144 k-points, spin-polarised, light settings): 43 s on 4 vCPUs (Intel Xeon)"}, {"method": "r²SCAN+rVV10", "program": "our DFT code", "values": {"magnetic order": "none", "net spin moment": 0.0}, "vCPU_hours": 0.55, "longest_run": "Our DFT code, r²SCAN+rVV10 relaxation (9 atoms, 196 k-points, 5 steps): 42 s on 4 vCPUs (Intel Xeon Platinum 8259CL)"}, {"method": "SCAN", "program": "VASP 6.6.1", "values": {"magnetic order": "none", "net spin moment": 0.0}}], "hybrid functionals": [{"method": "B3LYP", "program": "our DFT code", "values": {"magnetic order": "none", "net spin moment": 0.0}, "vCPU_hours": 6.4, "longest_run": "Our DFT code, B3LYP single point (9 atoms, 75 k-points, spin-polarised): 9.0 min on 16 vCPUs (Intel Xeon)"}, {"method": "HSE06", "program": "our DFT code", "qualified_as": {"magnetic order": "with moments that are too faint to trust"}, "values": {"magnetic order": "ferromagnetic", "net spin moment": 0.3}, "vCPU_hours": 6.9, "longest_run": "Our DFT code, HSE06 relaxation (9 atoms, 75 k-points, spin-polarised, 6 steps): 9.9 min on 16 vCPUs (Intel Xeon)"}, {"method": "HSE06+D3", "program": "our DFT code", "qualified_as": {"magnetic order": "with moments that are too faint to trust"}, "values": {"magnetic order": "ferromagnetic", "net spin moment": 0.31}, "vCPU_hours": 8.0, "longest_run": "Our DFT code, HSE06+D3 relaxation (9 atoms, 75 k-points, spin-polarised, 6 steps): 10 min on 16 vCPUs (Intel Xeon)"}, {"method": "HSEsol", "program": "our DFT code", "qualified_as": {"magnetic order": "with moments that are too faint to trust"}, "values": {"magnetic order": "ferromagnetic", "net spin moment": 0.3}, "vCPU_hours": 7.1, "longest_run": "Our DFT code, HSEsol relaxation (9 atoms, 75 k-points, spin-polarised, 6 steps): 7.2 min on 16 vCPUs (AMD EPYC)"}, {"method": "PBE0", "program": "our DFT code", "values": {"magnetic order": "none", "net spin moment": 0.0}, "vCPU_hours": 6.3, "longest_run": "Our DFT code, PBE0 relaxation (9 atoms, 75 k-points, 6 steps): 8.1 min on 16 vCPUs (Intel Xeon)"}, {"method": "r²SCAN0", "program": "our DFT code", "values": {"magnetic order": "none", "net spin moment": 0.0}, "vCPU_hours": 8.8, "longest_run": "Our DFT code, r²SCAN0 relaxation (9 atoms, 75 k-points, spin-polarised, 4 steps): 15 min on 16 vCPUs (Intel Xeon)"}, {"method": "r²SCANh", "program": "our DFT code", "qualified_as": {"magnetic order": "with moments that are too faint to trust"}, "values": {"magnetic order": "ferromagnetic", "net spin moment": 0.2}, "vCPU_hours": 6.4, "longest_run": "Our DFT code, r²SCANh relaxation (9 atoms, 75 k-points, spin-polarised, 4 steps): 9.1 min on 16 vCPUs (Intel Xeon)"}]}, "without_a_value": [{"methods": ["OFR2 in VASP"], "why": "Our set-up doesn't run it."}]}